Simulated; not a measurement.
{"formula": "MoNi3Pt4", "space_group": "I4/mmm", "property": "magnetic moments under pressure", "method": {"name": "r²SCAN, from cells of slightly less and more volume with the shape and atoms relaxed, at 0 K", "program": "dft", "known_error": "In our tests of r²SCAN on three strongly magnetic metals, the net moment's fall with pressure was within 12% of the measured one in two of them, but three times too small in YFe₂, and in 29 crystals whose d ln m/d ln V was 1 or more, another meta-GGA found no magnetic order in half, and typically differed by a factor of two in the rest."}, "notes": ["The values leave out spin–orbit coupling.", "The remaining notes are on the crystal's structure and ground state.", "r²SCAN can give a metal moments that are too large, or that the real one lacks, and can choose the wrong order."], "caution": "Some of these results are doubtful; see the notes after them.", "structure": {"cell": {"a": 3.831, "c": 14.844}, "sites": [["Mo", "2a", 0, 0, 0], ["Ni", "2b", 0, 0, 0.5], ["Ni", "4e", 0, 0, 0.2529], ["Pt", "8g", 0, 0.5, 0.1258]], "relaxed_in": "r²SCAN", "starting_structure": "a calculated one from the Alexandria database"}, "values": {"log_moment_slope_with_log_volume": 2.46, "hydrostatic_bulk_modulus_GPa": 246}, "ground_state": {"method": "r²SCAN", "program": "dft", "energy_above_hull_meV_per_atom": 55, "magnetic_order": "antiferromagnetic", "kind_of_order_is_decided_in_this_method": false}, "notes_on_the_results": {"notes": ["With 2% less and more volume (steps of 0.02 in ln V), and the shape and atoms relaxed, in the same magnetic order, the pressure changes by +5.18 and −4.66 GPa, which is a bulk modulus of 246 GPa. Each 1% of volume changes a by 0.29% and c by 0.41%.", "The integral of the spin density's size, which is 0.32 μB per atom, changes by −5.08% when squeezed and by +4.77% when stretched, so d ln m/d ln V is 2.46.", "Its elastic constants didn't settle whether the structure is mechanically stable, and these results are for it with its symmetry kept.", "The remaining notes are on the crystal's structure and ground state.", "The magnetic order is undecided, since the lowest states are too close to rank with confidence."]}, "run_times": {"this_property": ["r²SCAN relaxation in a fixed cell, 7 runs (16 atoms, 392 k-points, spin-polarised): from 24 s (1 step) to 2.3 min (3 steps) on 16 vCPUs, summing to 7.2 min."]}}